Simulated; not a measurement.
{"material": "amorphous B₅₉La₂₃Ti₁₈ oxide", "family": "silicate glasses and oxynitrides", "design": {"base": "B", "second": "Ti", "second_percent": 18, "third": "La", "third_percent": 23, "fourth": null, "fourth_percent": 0, "nitrogen": 0}, "nominal_atomic_percent": {"B": 22.78, "La": 8.88, "O": 61.39, "Ti": 6.95}, "method": "One cell of this glass, which learned potentials quenched from the melt and DFT then relaxed. One cell's values scatter about the glass's. Springs kept the hot anions from pairing. So fast a quench leaves more disorder than a real glass has, and the composition may really crystallise or unmix. VASP then calculated the cells in r²SCAN+rVV10 at one k-point, without spin. A cell counts as relaxed if no force is over 0.15 eV/Å. A learned potential proposes how the ions follow a strain or a field, and directions in which it slides are pinned. That can leave one cell's modulus a fifth too high. The moduli are Voigt's averages, an upper bound. Neighbours are counted within 1.32 times the cation's usual distance to its three nearest anions, and their means are over the cations. The mean bond length averages each kind of bond's median. The formation energy is from the elements' crystals and molecules, whose runs had their own cutoff and k-meshes, with no correction. The electrons' responses are plain r²SCAN's. The spectrum is of independent electrons on a finer mesh, with the empty bands raised by HSE06's shift. Tauc's line is fitted where α is 30,000 to 200,000 per cm, and no gap is given where it ends well below the cells' lowest transitions. The index is at 633 nm, from ε∞ in a finite field, with that spectrum's dispersion.", "check_against_measurements": {"summary": "Against measurements on dense films and bulk glasses of oxides and oxynitrides, this method's mean error, and its root-mean-square error in a change, were: density 1% low and 5% (45 cases); Young's modulus 18% low and 21% (29 cases); index 1% high and 3% (34 cases); dielectric constant κ 3% low and 37% (76 cases); Tauc gap 13% low and 23% (31 cases, and 1 with no value). Over amorphous materials of all sorts, they were 1% high and 2% for 50 bond lengths, and 1% high and 13% for 53 coordination numbers. No formation energy or thermal conductivity was compared.", "properties": {"density": {"bar": "met", "least_change_taken_as_resolved": "12%"}, "Young's modulus": {"bar": "missed, with an error in a change of 21% (23% among films), against a bar of 11% and 64% for predicting no change", "least_change_taken_as_resolved": "26%"}, "refractive index": {"bar": "missed, with an error in a change of 4.1% among films, against a bar of 3.5% and 19% for predicting no change", "least_change_taken_as_resolved": "7%"}, "dielectric constant κ": {"bar": "missed, with an error in a change of 37% (45% among films), against a bar of 15% and 90% for predicting no change", "least_change_taken_as_resolved": "57%"}, "Tauc gap": {"bar": "missed, with an error in a change of 23%, against a bar of 9% and 39% for predicting no change", "least_change_taken_as_resolved": "26%"}, "mean bond length": {"bar": "missed, with an error in a change of 2.7% among films, against a bar of 2% and 22% for predicting no change", "least_change_taken_as_resolved": "4%"}, "mean coordination number": {"bar": "missed, with an error in a change of 13% (15% among films), against a bar of 10% and 69% for predicting no change", "least_change_taken_as_resolved": "17%"}}}, "atoms_in_the_cell": {"B": 23, "La": 9, "O": 62, "Ti": 7}, "density_g_per_cm3": 3.79, "youngs_modulus_gpa": 52.655, "mean_coordination": 4.769, "mean_bond_length_angstrom": 1.985, "formation_energy_ev_per_atom": -3.009, "bulk_modulus_gpa": 54.066, "shear_modulus_gpa": 19.682, "failures": [], "structure_from_the_learned_potential": {"cubic_cell_side_angstrom": 10.747, "positions_angstrom": {"B": [[2.125, 3.472, 4.886], [0.52, 9.02, 0.564], [1.868, 0.973, 4.991], [3.318, 6.563, 3.558], [5.073, 4.992, 10.388], [0.726, 7.166, 9.696], [10.486, 2.885, 8.663], [1.793, 2.257, 10.01], [7.978, 0.416, 9.633], [9.558, 4.987, 1.776], [6.221, 6.817, 7.556], [8.894, 2.241, 10.54], [5.25, 7.064, 4.858], [8.245, 2.224, 7.665], [7.674, 0.54, 2.71], [3.046, 4.434, 2.88], [1.021, 7.33, 6.218], [0.434, 3.297, 1.302], [7.258, 9.006, 7.009], [5.181, 0.144, 2.105], [3.898, 9.418, 8.919], [9.316, 8.071, 10.211], [9.643, 6.161, 5.513]], "La": [[2.422, 1.233, 2.008], [5.973, 4.034, 6.544], [8.486, 5.06, 9.397], [5.097, 1.187, 9.652], [6.154, 3.402, 1.982], [10.411, 9.186, 3.731], [9.514, 2.678, 4.418], [3.6, 8.159, 1.219], [3.277, 9.275, 5.889]], "O": [[8.321, 8.004, 2.18], [4.086, 5.957, 10.088], [9.859, 3.065, 9.994], [4.269, 6.144, 4.484], [9.045, 4.58, 2.96], [3.332, 5.725, 2.388], [2.793, 1.387, 10.177], [4.514, 2.417, 7.714], [7.901, 1.941, 6.26], [7.816, 2.798, 0.366], [10.504, 4.313, 8.211], [1.091, 9.692, 1.552], [5.042, 1.298, 1.411], [8.539, 9.188, 7.464], [9.286, 7.027, 4.548], [0.049, 4.617, 1.307], [4.107, 10.157, 2.432], [9.695, 2.113, 7.757], [2.09, 4.464, 3.876], [0.895, 8.546, 5.729], [5.016, 8.364, 4.894], [2.669, 7.719, 3.499], [7.658, 0.864, 8.353], [4.947, 6.212, 7.457], [8.828, 5.764, 0.934], [10.106, 7.205, 9.481], [1.457, 6.303, 9.024], [2.279, 0.955, 6.297], [9.923, 9.079, 0.205], [7.224, 5.952, 7.712], [1.156, 2.396, 8.777], [2.779, 4.491, 7.929], [9.607, 0.162, 5.076], [2.177, 6.705, 6.603], [3.427, 3.28, 5.549], [1.81, 10.607, 4.218], [7.073, 10.435, 10.325], [3.349, 8.202, 8.477], [4.925, 3.678, 10.481], [9.089, 0.897, 10.276], [6.921, 3.952, 4.423], [4.06, 9.656, 10.248], [1.656, 2.167, 4.315], [6.29, 8.173, 7.493], [7.625, 1.769, 3.182], [6.934, 9.932, 6.003], [7.524, 3.298, 8.189], [3.683, 3.326, 2.486], [8.006, 7.905, 10.344], [0.067, 2.355, 2.178], [9.01, 4.959, 5.591], [6.499, 10.497, 2.452], [1.278, 8.036, 10.635], [6.573, 5.79, 2.621], [1.153, 3.748, 5.978], [1.471, 2.994, 0.401], [6.325, 5.551, 10.696], [10.675, 6.435, 6.425], [6.472, 6.488, 5.204], [8.748, 10.549, 2.314], [4.206, 10.33, 7.975], [6.019, 8.233, 1.172]], "Ti": [[7.691, 5.56, 4.162], [7.64, 9.335, 1.182], [2.873, 2.614, 7.163], [1.126, 5.024, 7.302], [7.14, 6.743, 1.225], [8.435, 0.096, 6.458], [3.381, 6.367, 8.443]]}}, "structure_relaxed_by_dft": {"cubic_cell_side_angstrom": 10.738, "positions_angstrom": {"B": [[2.094, 3.486, 4.841], [0.504, 8.986, 0.544], [1.837, 0.983, 4.946], [3.3, 6.581, 3.592], [5.051, 4.951, 10.36], [0.699, 7.122, 9.67], [10.495, 2.861, 8.645], [1.815, 2.271, 9.981], [7.985, 0.41, 9.668], [9.59, 5.03, 1.782], [6.219, 6.8, 7.572], [8.939, 2.248, 10.574], [5.253, 7.053, 4.88], [8.232, 2.185, 7.695], [7.66, 0.535, 2.73], [3.045, 4.471, 2.844], [1.002, 7.346, 6.237], [0.458, 3.347, 1.252], [7.284, 8.989, 7.048], [5.168, 0.142, 2.104], [3.887, 9.386, 8.887], [9.276, 8.047, 10.194], [9.61, 6.176, 5.567]], "La": [[2.41, 1.263, 1.975], [6.037, 4.023, 6.52], [8.485, 5.024, 9.419], [5.085, 1.16, 9.619], [6.165, 3.404, 1.978], [10.42, 9.177, 3.718], [9.5, 2.726, 4.424], [3.551, 8.167, 1.217], [3.255, 9.271, 5.844]], "O": [[8.326, 7.98, 2.193], [4.067, 5.913, 10.05], [9.902, 3.053, 9.99], [4.253, 6.147, 4.51], [9.134, 4.649, 2.999], [3.33, 5.781, 2.388], [2.78, 1.361, 10.173], [4.528, 2.402, 7.657], [7.896, 1.917, 6.275], [7.884, 2.843, 0.418], [10.471, 4.28, 8.167], [1.089, 9.654, 1.535], [5.048, 1.299, 1.403], [8.554, 9.204, 7.53], [9.259, 7.037, 4.589], [0.081, 4.674, 1.27], [4.078, 10.153, 2.413], [9.689, 2.062, 7.772], [2.073, 4.486, 3.831], [0.866, 8.566, 5.758], [5.038, 8.358, 4.913], [2.639, 7.738, 3.559], [7.638, 0.868, 8.394], [4.947, 6.193, 7.439], [8.81, 5.772, 0.949], [10.064, 7.173, 9.462], [1.433, 6.262, 8.991], [2.267, 0.968, 6.246], [9.896, 9.058, 0.191], [7.216, 5.925, 7.75], [1.181, 2.396, 8.739], [2.766, 4.482, 7.86], [9.611, 0.171, 5.066], [2.164, 6.702, 6.575], [3.398, 3.287, 5.5], [1.767, 10.605, 4.173], [7.086, 10.418, 10.368], [3.325, 8.172, 8.455], [4.932, 3.626, 10.403], [9.096, 0.901, 10.305], [6.997, 3.95, 4.414], [4.085, 9.62, 10.216], [1.626, 2.18, 4.27], [6.309, 8.156, 7.525], [7.619, 1.772, 3.185], [6.978, 9.901, 6.014], [7.529, 3.284, 8.195], [3.69, 3.367, 2.444], [7.966, 7.877, 10.354], [0.07, 2.398, 2.119], [8.993, 4.965, 5.634], [6.477, 10.482, 2.485], [1.257, 7.993, 10.61], [6.597, 5.774, 2.64], [1.095, 3.774, 5.91], [1.505, 3.036, 0.362], [6.289, 5.509, 0.006], [10.641, 6.463, 6.473], [6.472, 6.462, 5.223], [8.729, 10.521, 2.338], [4.177, 10.308, 7.938], [5.994, 8.217, 1.223]], "Ti": [[7.718, 5.601, 4.157], [7.603, 9.307, 1.227], [2.89, 2.615, 7.12], [1.088, 5.012, 7.268], [7.118, 6.73, 1.222], [8.463, 0.092, 6.456], [3.37, 6.339, 8.4]]}}, "run_times": ["melt and quench on the learned potential PET-MAD-S 1.6 (with VASP's single points, to correct its pressure), 6 runs (101 atoms): 6,367 to 11,726 s each on 4 vCPUs (AMD EPYC).", "r²SCAN+rVV10 relaxation in VASP, 6 runs (101 atoms): 292 to 1,205 s each on 16 vCPUs (AMD EPYC, Intel Xeon).", "r²SCAN response to a field in VASP, 4 runs (101 atoms): 1,149 to 3,119 s each on 16 vCPUs (AMD EPYC, Intel Xeon).", "r²SCAN+rVV10 force constants in VASP, 4 runs (101 atoms): 716 to 1,346 s each on 16 vCPUs (AMD EPYC, Intel Xeon).", "r²SCAN+rVV10 elastic constants in VASP, 6 runs (101 atoms): 1,194 to 2,517 s each on 16 vCPUs (AMD EPYC, Intel Xeon).", "HSE06 levels in VASP, 4 runs (101 atoms): 161 to 264 s each on 16 vCPUs (AMD EPYC, Intel Xeon).", "r²SCAN optical spectrum in VASP, 4 runs (101 atoms): 643 to 777 s each on 16 vCPUs (AMD EPYC, Intel Xeon)."]}